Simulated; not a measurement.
{"material": "amorphous Ti₁O₁.₄₅N₀.₃₆ on monolayer WS₂", "family": "amorphous insulators on monolayer channels", "design": {"channel": "WS2", "host": "Ti", "guest": null, "share": 0.3, "nitrogen": 0.2}, "what": "band alignment of amorphous Ti₁O₁.₄₅N₀.₃₆ and monolayer WS₂, as the mean of 16 stacks", "method": "A stack is periodic, with one perfect trigonal prismatic sheet of 12 formula units between the two faces of a film of the insulator. The film was melted and quenched alone by the learned potential PET-MAD, with every mass set to 25 u, and four hydrogens on each face, which extra anions balance (two H₂O in an oxide). Restraints kept it within 21 Å, the anions apart, and each hydrogen on an anion near its face. That potential, with D3's dispersion, laid the sheet on the film and set the stack's height. Then r²SCAN+rVV10 relaxed its atoms for up to about eight steps at Γ, and r²SCAN at one other k-point lined up the sheet and the film's middle by the potentials at their atoms. The insulator's edges are medians over 6 cells of the glass alone, which PET-MAD quenched and r²SCAN relaxed. They are from PBE0 with 1/ε∞ of exact exchange, in one snapshot of PET-MAD's zero-point and 300 K vibrations. The sheet is cut from the 2H crystal, as r²SCAN+rVV10 relaxes that. Its edges are the free sheet's in HSE06, each moved as spin–orbit coupling moves r²SCAN's. The code is our DFT code, but for the crystal, the spin–orbit shifts and the glass's ε∞, which are VASP's. VASP is version 6.6.1, in our patched build r9 for the channel, and our patched build r10 for the permittivity. Stacks and cells of the glass are tested by their structures, with limits of our own, and those that fail are left out of the means. A stack fails if its film flew apart in the melt, if its film is polarised, if it holds a molecule of N₂, or if it partly crystallised. A cell of the glass fails for either of the last two reasons, and also counts as partly crystallised if neighbouring cations' bond-order vectors q₆ overlap by over 0.5 on average. One with a bond between two anions is also run in r²SCAN on 2×2×2 k-points, and fails unless it has a gap of at least 0.5 eV there. Any that fail several tests are counted under only one. The method's own check against measurements was made without these tests. A film counts as polarised if its ions' formal charges, such as −2 for O, add up to a dipole of over 15 e Å, or if its potential varies by over 1 eV with depth. That potential is r²SCAN's at the atoms, less the bulk glass's, averaged over each of six layers 3 Å deep, and without the part that the two surfaces share in the median of this design's films. In 3 of the 6 cells of the glass that count, the conduction edge passes over a different number of empty levels in the snapshot than at rest, so its shift with the vibrations is partly a change of level. PET-MAD gives forces in two ways, as the gradient of its energy and by a quicker direct prediction, which needn't agree with it. The glass alone was quenched with the gradient. The stacks, and the glasses in the method's own check against measurements, were quenched with the direct forces. The optical permittivity is from r²SCAN in VASP.", "check_against_measurements": {"summary": "This method failed its check, against 20 barriers for holes by photoemission on MoS₂ and WS₂ of one or more layers. A change of insulator was 1.31 eV off (root mean square), where 0.5 was allowed and predicting no change gives 1.28. The values were 1.0 eV off, and the worst, one each of TiO₂ and ZnO, 2.5 eV. Three changes of channel on silica were 0.95 eV off, against 0.57. Six conduction edges by internal photoemission were from 0.4 eV too low to 1.4 eV too high. These figures are from before hydrogen was tethered to the anions in the melt. The channel's gap, which the barrier for electrons subtracts, is unchecked, as are the density, the permittivity and the bonds.", "properties": {}}, "caveats": ["A stack has a gap if r²SCAN gives it over 0.3 eV at its one k-point. The others are averaged in, and the mean is unsound if they are the majority.", "By our own rule, a cell is partly crystallised if its cations' strongest Bragg peak is over half a perfect crystal's. Glassy ones have 0.15 to 0.4 of it, and some lie between.", "The hybrid's gaps of these glasses can miss those of real films by about 2 eV either way. Silica's is 9.9 eV against a measured 8.9 (Afanas'ev and Stesmans, 2000).", "The quick quench leaves defects in some films, such as molecules of water, or silicon with under four anions."], "caution": "Some of these results are doubtful; see the notes after them.", "percent_of_stacks_with_a_gap": 100.0, "channel_gap_ev": 2.09, "values": {"electron_barrier_ev": 0.018, "hole_barrier_ev": 1.473, "insulator_gap_ev": 3.581, "density_g_cm3": 3.529, "optical_permittivity": 5.671}, "standard_errors_of_sampling": {"electron_barrier_ev": 0.057, "hole_barrier_ev": 0.102, "insulator_gap_ev": 0.071, "density_g_cm3": 0.031, "optical_permittivity": 0.064}, "standard_deviation_between_stacks_ev": 0.172, "with_the_glass_edges_from": {"r2scan": {"electron_barrier_ev": -0.521, "hole_barrier_ev": 0.992}, "hse06": {"electron_barrier_ev": -0.031, "hole_barrier_ev": 1.451}, "dielectric_dependent_pbe0_at_rest": {"electron_barrier_ev": 0.056, "hole_barrier_ev": 1.504}}, "tests_of_the_structures": {"stacks": {"calculated": 16, "passed": 16}, "cells_of_the_glass": {"calculated": 6, "passed": 6}}, "estimate_for_four_sheets": {"how": "No such stack was calculated. Four free sheets' edges are placed by the potentials at their outermost sheet's atoms, in the monolayer's line-up. They are from a 6×6 k-mesh, which can widen the gap by about 0.1 eV.", "electron_barrier_ev": 0.053, "hole_barrier_ev": 1.854, "channel_gap_ev": 1.674}, "definitions": "The barrier for holes is the channel's valence edge less the insulator's, and that for electrons is the insulator's conduction edge less the channel's. By our own rule, the glass's valence edge passes over one filled level for every 20 anions, which in oxides usually puts it 0.2 to 0.7 eV under the highest, and with nitrogen can put it further. Its conduction edge passes over up to as many empty levels that are spread over fewer than ten atoms.", "notes_on_the_results": {"caveats": ["The barriers rest on the dipoles of the film's faces, which the potential and the assumed amount of hydrogen set, and the standard errors leave that out. The potential feels no long-range field, and nothing keeps a film unpolarised. So a stack's barriers are for the film's middle, between faces whose own can differ by up to 1 eV in the stacks that count. An insulator that is grown on a sheet may meet it quite differently, and its screening of the sheet's gap isn't included."]}, "run_times": ["r²SCAN and HSE06 on the channel in our DFT code, 2 runs (3 to 12 atoms): 22 to 28 s each on 16 vCPUs (AMD EPYC, Intel Xeon).", "melt and quench of the film with PET-MAD, 16 runs (130 atoms): 1,856 to 2,684 s each on 4 vCPUs (AMD EPYC).", "relaxation of the sheet on the film with PET-MAD and D3, 16 runs (166 atoms): 508 to 703 s each on 4 vCPUs (AMD EPYC).", "r²SCAN+rVV10 relaxation of the stack in our DFT code, 16 runs (166 atoms): 76 to 157 s each on 16 vCPUs (AMD EPYC, Intel Xeon).", "melt, quench and vibrations of the glass with PET-MAD, on its energy's gradient, 6 runs (107 atoms): 2,155 to 3,339 s each on 4 vCPUs (AMD EPYC, Intel Xeon).", "r²SCAN relaxation of the glass in our DFT code, 6 runs (107 atoms): 176 to 601 s each on 16 vCPUs (AMD EPYC, Intel Xeon).", "levels of the glass in our DFT code, once with HSE06 and twice with dielectric-dependent PBE0, 6 runs (107 atoms): 279 to 495 s each on 16 vCPUs (AMD EPYC, Intel Xeon)."]}